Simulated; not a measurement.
{"material": "Pmmn Cu₃Al(001) on R-3m As(0001)", "family": "joints between two conductors", "design": {"substrate": "As", "film": "Cu3Al", "fit": 1}, "method": "One abrupt interface between two stoichiometric slabs in vacuum, at 0 K, with the film strained to the substrate. Indices are on the axes of each space group's standard setting. Each crystal was relaxed beforehand in r²SCAN+rVV10 in VASP. The learned potential PET-MAD ranked its faces and endings, and with D3 chose the arrangement, and but for magnetic metals and some other magnets set the film's thinning and inner displacements and each slab's far face, which DFT holds as they are. r²SCAN+rVV10 in our DFT code (PAW, 480 eV, dipole correction) relaxed up to 6 Å on each side of the interface, and the same atoms of each slab alone, for up to three pairs of endings. The values are those of the pair with the highest work of separation less the cost of its two cuts, which is the potential's less what the bare slabs gain in DFT.", "check_against_measurements": {"summary": "The works were compared with published values for 30 pairs. The 6 pairs of solid elements, whose values rest on estimated surface energies, were 0.27 J/m² off (root mean square), but the 24 of a metal on a carbide, nitride or boride, mostly measured as liquid drops and then raised by 28% (the median by which the solid metals' calculated surface energies exceed their liquids' measured surface tensions), were 1.3 J/m² too high on average, and their differences hardly beat predicting none (1.15 against 1.26 J/m²). The work functions of 41 faces, nearly all of elements, were 0.31 eV off, and 0.11 eV too low on average. Works between other compounds, and the distance, are unchecked. About a fifth of the library was added after this comparison: most of its magnets, ordered alloys and semimetals, every crystal of over 24 atoms, and those with Pr, Nd or a noble gas.", "properties": {"work of separation": {"bar": "missed, with an error in a change of 1.18 J/m², against a bar of 0.45 and 1.44 for predicting no change", "least_change_taken_as_resolved": "1.45 J/m²"}, "contact potential": {"bar": "missed, with an error in a change of 0.41 eV, against a bar of 0.30 and 0.82 for predicting no change", "least_change_taken_as_resolved": "0.45 eV"}}}, "warnings": ["Nothing tests how far the two crystals would react in time, or whether this interface could be grown. Other faces, endings or oxygen contents can give very different values."], "caution": "Some of these results are doubtful; see the notes after them.", "substrate": {"formula": "As", "space_group": "R-3m", "lattice_lengths_A": [3.765, 3.765, 10.711], "face": "(0001)", "cells_in_the_ending": 1, "outer_planes_before_relaxing": "As, As at 1.3 Å", "bare_work_function_eV": 4.43}, "film": {"formula": "Cu3Al", "space_group": "Pmmn", "lattice_lengths_A": [4.175, 5.096, 4.498], "face": "(001)", "cells_in_the_ending": 1, "outer_planes_before_relaxing": "Cu₂, CuAl at 0.8 Å, CuAl at 2.3 Å", "on_the_relaxed_bare_face": "each element's outermost atom lies at a depth of 0.0 Å for Cu and 0.6 Å for Al", "note": "The lattice lengths are the unstrained crystal's, and the bare levels the strained film's.", "bare_work_function_eV": 4.82}, "fit": "4 cells of Cu₃Al(001) on 7 of As(0001), with [2-10] along [41-50], in 85.9 Å² and 152 atoms; the film is strained by +3.3% and −2.3% in the plane and +0.2% along its normal", "values": {"work_of_separation_J_per_m2": 1.02, "shortest_distance_across_A": 2.33, "contact_potential_eV": 0.38}, "standard_errors": {}, "definitions": {"work_of_separation_J_per_m2": "The energy to part the interface into two relaxed slabs, with the film still strained.", "shortest_distance_across_A": "The shortest distance between an atom of the substrate and one of the film.", "contact_potential_eV": "The film's work function less the substrate's, on the bare faces that join."}, "search": ["the learned potential PET-MAD, with D3's dispersion, relaxed 32 placings of 2 pairs of endings, and has a work of separation of 1.34 J/m² for this one", "As ends, before relaxing and in one cell of its face, in As, As at 1.3 Å", "Cu₃Al ends, before relaxing and in one cell of its face, in Cu₂, CuAl at 0.8 Å, CuAl at 2.3 Å"], "other_endings": ["in the same DFT with Cu₃Al ending in CuAl, Cu₂ at 0.8 Å, Cu₂ at 2.2 Å, which ranks 0.21 J/m² behind: contact potential +0.12 eV and work of separation 0.85 J/m², with a bare work function of 4.55 eV for Cu₃Al and Cu–As nearest across (its joined cell's furthest atom, of As, moved 0.28 Å)"], "bonding": "shortest distance across 2.33 Å (Cu–As, the film's atom first); contacts within 1.17 times their covalent radii and 0.7 Å of both atoms' shortest: Cu–As 12.8 per nm² at 2.33–2.91 Å", "structure": {"cell_A": [[-1.883, 9.783, 0.0], [-7.531, -6.522, 0.0], [0.0, 0.0, 40.32]], "symbols": "As As As As As As As As As As As As As As As As As As As As As As As As As As As As As As As As As As As As As As As As As As As As As As As As As As As As As As As As Cu Cu Cu Al Al Cu Cu Cu Cu Cu Cu Al Al Cu Cu Cu Cu Cu Cu Al Al Cu Cu Cu Cu Cu Cu Al Al Cu Cu Cu Cu Cu Cu Al Al Cu Cu Cu Cu Cu Cu Al Al Cu Cu Cu Cu Cu Cu Al Al Cu Cu Cu Cu Cu Cu Al Al Cu Cu Cu Cu Cu Cu Al Al Cu Cu Cu Cu Cu Cu Al Al Cu Cu Cu Cu Cu Cu Al Al Cu Cu Cu Cu Cu Cu Al Al Cu Cu Cu", "substrate_atoms": 56, "positions_from_the_learned_potential_A": [[-3.76, 6.52, 7.34], [-3.76, -2.17, 8.63], [-5.65, -1.09, 10.93], [-3.77, 6.52, 12.21], [-3.77, -2.17, 14.5], [-5.65, -1.09, 15.8], [-3.82, 6.52, 18.05], [-3.84, -2.18, 19.44], [-3.76, 0.0, 7.34], [-5.64, 1.09, 8.63], [-7.53, 2.17, 10.93], [-3.77, 0.0, 12.21], [-5.65, 1.09, 14.5], [-7.53, 2.19, 15.8], [-3.77, -0.02, 17.89], [-5.64, 1.05, 19.19], [-9.41, 3.26, 7.34], [-1.88, 1.09, 8.63], [-3.76, 2.17, 10.93], [-0.0, 0.0, 12.21], [-1.88, 1.09, 14.5], [-3.75, 2.14, 15.81], [-0.03, 0.04, 17.81], [-1.91, 1.15, 19.17], [-1.88, 3.26, 7.34], [-3.76, 4.35, 8.63], [-5.65, 5.44, 10.93], [-1.88, 3.26, 12.21], [-3.77, 4.35, 14.5], [-5.65, 5.41, 15.78], [-1.91, 3.29, 17.87], [-3.82, 4.36, 19.47], [-5.64, 3.26, 7.34], [-7.53, 4.35, 8.63], [-7.53, -4.35, 10.93], [-5.65, 3.26, 12.21], [-7.53, 4.35, 14.5], [-7.56, -4.31, 15.83], [-5.58, 3.24, 17.92], [-7.49, 4.28, 19.15], [-5.64, -3.26, 7.34], [-7.53, -2.17, 8.63], [-1.88, 5.44, 10.93], [-5.65, -3.26, 12.21], [-7.53, -2.17, 14.5], [-1.9, 5.45, 15.79], [-5.61, -3.3, 17.93], [-7.51, -2.2, 19.15], [-7.53, 0.0, 7.34], [-1.88, 7.61, 8.63], [-1.88, -1.09, 10.93], [-7.53, 0.0, 12.21], [-1.88, 7.61, 14.5], [-1.88, -1.09, 15.8], [-7.54, 0.0, 17.88], [-1.89, 7.68, 19.12], [-8.11, 0.19, 32.98], [-6.21, 1.83, 32.98], [-2.93, 7.53, 32.38], [-8.57, 2.64, 32.48], [-1.51, 5.9, 30.84], [-7.16, 1.01, 30.82], [-1.98, 8.36, 30.12], [-7.64, 3.45, 30.12], [-8.1, 0.2, 28.66], [-6.22, 1.83, 28.66], [-2.93, 7.54, 27.9], [-8.57, 2.64, 27.89], [-1.51, 5.91, 26.46], [-7.16, 1.02, 26.45], [-1.99, 8.36, 25.69], [-7.63, 3.46, 25.69], [-8.11, 0.2, 24.26], [-6.2, 1.82, 24.25], [-2.93, 7.53, 23.51], [-8.58, 2.65, 23.5], [-1.52, 5.9, 22.03], [-7.18, 1.02, 22.0], [-1.98, 8.32, 21.37], [-7.63, 3.47, 21.36], [-4.34, 3.45, 32.98], [-2.45, 5.09, 32.98], [-6.69, 4.27, 32.38], [-4.81, 5.9, 32.48], [-5.28, 2.64, 30.84], [-3.4, 4.27, 30.82], [-5.74, 5.1, 30.12], [-3.87, 6.72, 30.12], [-4.34, 3.46, 28.66], [-2.46, 5.09, 28.66], [-6.69, 4.28, 27.9], [-4.81, 5.91, 27.89], [-5.28, 2.65, 26.46], [-3.4, 4.28, 26.45], [-5.75, 5.09, 25.68], [-3.87, 6.72, 25.68], [-4.33, 3.47, 24.23], [-2.46, 5.08, 24.24], [-6.68, 4.27, 23.52], [-4.81, 5.9, 23.46], [-5.28, 2.65, 22.04], [-3.38, 4.26, 21.89], [-5.75, 5.06, 21.29], [-3.88, 6.72, 21.29], [-5.28, -3.07, 32.98], [-3.39, -1.43, 32.98], [-7.63, -2.25, 32.38], [-5.75, -0.62, 32.48], [-6.22, -3.88, 30.84], [-4.34, -2.25, 30.82], [-6.69, -1.43, 30.12], [-4.81, 0.19, 30.12], [-5.28, -3.06, 28.66], [-3.4, -1.43, 28.66], [-7.63, -2.25, 27.9], [-5.75, -0.62, 27.89], [-6.22, -3.88, 26.46], [-4.34, -2.25, 26.45], [-6.69, -1.43, 25.69], [-4.79, 0.2, 25.67], [-5.27, -3.06, 24.24], [-3.4, -1.45, 24.23], [-7.63, -2.25, 23.54], [-5.74, -0.63, 23.48], [-6.21, -3.89, 22.04], [-4.35, -2.24, 21.88], [-6.71, -1.44, 21.35], [-4.84, 0.23, 21.31], [-1.52, 0.19, 32.98], [-7.16, -4.69, 32.98], [-3.87, 1.01, 32.38], [-1.98, 2.64, 32.48], [-2.45, -0.62, 30.84], [-0.57, 1.01, 30.82], [-2.92, 1.83, 30.12], [-1.05, 3.45, 30.12], [-1.51, 0.2, 28.66], [-7.16, -4.69, 28.66], [-3.87, 1.01, 27.9], [-1.98, 2.64, 27.89], [-2.45, -0.62, 26.46], [-0.57, 1.02, 26.45], [-2.94, 1.84, 25.67], [-1.05, 3.46, 25.69], [-1.53, 0.21, 24.25], [-7.16, -4.69, 24.26], [-3.86, 1.01, 23.47], [-1.98, 2.66, 23.47], [-2.44, -0.62, 22.03], [-0.56, 1.01, 21.97], [-2.89, 1.79, 21.3], [-1.0, 3.46, 21.32]], "relaxed_positions_A": [[-3.76, 6.52, 7.34], [-3.76, -2.17, 8.63], [-5.65, -1.09, 10.93], [-3.77, 6.52, 12.21], [-3.77, -2.17, 14.5], [-5.65, -1.08, 15.77], [-3.81, 6.48, 18.11], [-3.79, -2.22, 19.52], [-3.76, 0.0, 7.34], [-5.64, 1.09, 8.63], [-7.53, 2.17, 10.93], [-3.77, 0.0, 12.21], [-5.65, 1.09, 14.5], [-7.54, 2.18, 15.8], [-3.76, -0.06, 17.95], [-5.63, 1.02, 19.24], [-9.41, 3.26, 7.34], [-1.88, 1.09, 8.63], [-3.76, 2.17, 10.93], [0.0, 0.0, 12.21], [-1.88, 1.09, 14.5], [-3.76, 2.15, 15.8], [-0.04, 0.03, 17.87], [-1.94, 1.12, 19.22], [-1.88, 3.26, 7.34], [-3.76, 4.35, 8.63], [-5.65, 5.44, 10.93], [-1.88, 3.26, 12.21], [-3.77, 4.35, 14.5], [-5.65, 5.42, 15.78], [-1.92, 3.27, 17.94], [-3.8, 4.33, 19.5], [-5.64, 3.26, 7.34], [-7.53, 4.35, 8.63], [-7.53, -4.35, 10.93], [-5.65, 3.26, 12.21], [-7.53, 4.35, 14.5], [-7.55, -4.34, 15.81], [-5.58, 3.22, 17.99], [-7.52, 4.25, 19.19], [-5.64, -3.26, 7.34], [-7.53, -2.17, 8.63], [-1.88, 5.44, 10.93], [-5.65, -3.26, 12.21], [-7.53, -2.17, 14.5], [-1.89, 5.43, 15.77], [-5.59, -3.31, 18.04], [-7.52, -2.2, 19.22], [-7.53, 0.0, 7.34], [-1.88, 7.61, 8.63], [-1.88, -1.09, 10.93], [-7.53, 0.0, 12.21], [-1.88, 7.61, 14.5], [-1.9, -1.09, 15.79], [-7.53, 0.0, 17.92], [-1.89, 7.66, 19.17], [-8.1, 0.18, 33.07], [-6.21, 1.82, 33.07], [-2.92, 7.52, 32.47], [-8.56, 2.63, 32.56], [-1.5, 5.9, 30.92], [-7.15, 1.01, 30.91], [-1.97, 8.35, 30.21], [-7.63, 3.45, 30.21], [-8.09, 0.19, 28.74], [-6.21, 1.82, 28.74], [-2.92, 7.53, 27.99], [-8.57, 2.64, 27.97], [-1.5, 5.9, 26.55], [-7.15, 1.01, 26.54], [-1.99, 8.35, 25.76], [-7.62, 3.45, 25.75], [-8.1, 0.2, 24.35], [-6.2, 1.81, 24.32], [-2.92, 7.53, 23.57], [-8.57, 2.65, 23.54], [-1.5, 5.89, 22.13], [-7.18, 1.03, 22.07], [-1.96, 8.32, 21.4], [-7.63, 3.47, 21.4], [-4.33, 3.45, 33.07], [-2.44, 5.08, 33.07], [-6.68, 4.26, 32.47], [-4.8, 5.89, 32.56], [-5.27, 2.64, 30.92], [-3.39, 4.27, 30.91], [-5.74, 5.09, 30.21], [-3.86, 6.71, 30.21], [-4.33, 3.45, 28.74], [-2.45, 5.08, 28.74], [-6.68, 4.27, 27.99], [-4.8, 5.9, 27.97], [-5.27, 2.64, 26.55], [-3.39, 4.27, 26.54], [-5.74, 5.08, 25.75], [-3.86, 6.72, 25.74], [-4.32, 3.47, 24.3], [-2.46, 5.08, 24.32], [-6.69, 4.27, 23.58], [-4.8, 5.9, 23.52], [-5.28, 2.65, 22.1], [-3.37, 4.26, 21.95], [-5.75, 5.07, 21.36], [-3.87, 6.73, 21.34], [-5.27, -3.08, 33.07], [-3.38, -1.44, 33.07], [-7.62, -2.26, 32.47], [-5.74, -0.63, 32.56], [-6.21, -3.89, 30.92], [-4.33, -2.26, 30.91], [-6.68, -1.43, 30.21], [-4.81, 0.19, 30.21], [-5.27, -3.07, 28.74], [-3.39, -1.44, 28.74], [-7.62, -2.25, 27.99], [-5.74, -0.62, 27.97], [-6.21, -3.88, 26.55], [-4.33, -2.25, 26.54], [-6.68, -1.44, 25.76], [-4.79, 0.19, 25.74], [-5.25, -3.06, 24.33], [-3.39, -1.45, 24.3], [-7.62, -2.25, 23.61], [-5.75, -0.63, 23.53], [-6.22, -3.88, 22.14], [-4.35, -2.24, 21.96], [-6.7, -1.45, 21.4], [-4.85, 0.23, 21.36], [-1.51, 0.18, 33.07], [-7.15, -4.7, 33.07], [-3.86, 1.0, 32.47], [-1.98, 2.63, 32.56], [-2.45, -0.62, 30.92], [-0.56, 1.01, 30.91], [-2.91, 1.83, 30.21], [-1.04, 3.45, 30.21], [-1.5, 0.19, 28.74], [-7.16, -4.7, 28.74], [-3.86, 1.01, 27.99], [-1.98, 2.64, 27.97], [-2.45, -0.62, 26.55], [-0.56, 1.01, 26.54], [-2.93, 1.83, 25.74], [-1.04, 3.45, 25.75], [-1.52, 0.21, 24.33], [-7.16, -4.7, 24.35], [-3.86, 1.01, 23.53], [-1.97, 2.65, 23.52], [-2.42, -0.62, 22.1], [-0.55, 1.01, 22.04], [-2.88, 1.78, 21.36], [-1.0, 3.46, 21.37]], "largest_force_eV_per_A": 0.023}, "notes_on_the_results": {"warnings": ["As has few states at its Fermi level, which its faces, strain or doping can therefore move, and it's calculated without spin–orbit coupling."]}, "run_times": ["structure search with the learned potential PET-MAD and D3 (152 atoms): 212 s on 16 vCPUs (AMD EPYC).", "r²SCAN+rVV10 relaxation of a slab in our DFT code, 5 runs (56 to 152 atoms): 24 to 480 s each on 16 vCPUs (AMD EPYC).", "r²SCAN+rVV10 single point of a slab in our DFT code, 2 runs (152 atoms): 399 to 787 s each on 60 vCPUs (Intel Xeon).", "r²SCAN+rVV10 single point of a slab in our DFT code, 3 runs (56 to 96 atoms): 141 to 213 s each on 16 vCPUs (AMD EPYC, Intel Xeon)."]}